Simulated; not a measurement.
{"material": "amorphous Si₅₆B₄₄ oxide", "family": "silicate glasses and oxynitrides", "design": {"base": "Si", "second": "B", "second_percent": 44, "third": null, "third_percent": 0, "fourth": null, "fourth_percent": 0, "nitrogen": 0}, "nominal_atomic_percent": {"B": 15.83, "O": 64.03, "Si": 20.14}, "method": "The learned potential PET-MAD-S 1.6 cooled 6 melts of about 101 atoms (starting temperature 4300 to 4500 K) at 120 K/ps, with its pressure corrected to DFT's, to 45% of their starting temperature, and then to 300 K in a few ps. r²SCAN+rVV10 then relaxed each glass's atoms and volume at 0 K. Springs kept the hot anions from pairing. So fast a quench leaves more disorder than a real glass has, and the composition may really crystallise or unmix. VASP then calculated the cells in r²SCAN+rVV10 at one k-point, without spin. A cell counts as relaxed if no force is over 0.15 eV/Å. A learned potential proposes how the ions follow a strain or a field, and directions in which it slides are pinned. That can leave one cell's modulus a fifth too high. The moduli are Voigt's averages, an upper bound. Neighbours are counted within 1.32 times the cation's usual distance to its three nearest anions, and their means are over the cations. The mean bond length averages each kind of bond's median. The formation energy is from the elements' crystals and molecules, whose runs had their own cutoff and k-meshes, with no correction. The electrons' responses are plain r²SCAN's. The spectrum is of independent electrons on a finer mesh, with the empty bands raised by HSE06's shift. Tauc's line is fitted where α is 30,000 to 200,000 per cm, and no gap is given where it ends well below the cells' lowest transitions. The index is at 633 nm, from ε∞ in a finite field, with that spectrum's dispersion.", "check_against_measurements": {"summary": "Against measurements on dense films and bulk glasses of oxides and oxynitrides, this method's mean error, and its root-mean-square error in a change, were: density 1% low and 5% (45 cases); Young's modulus 18% low and 21% (29 cases); index 1% high and 3% (34 cases); dielectric constant κ 3% low and 37% (76 cases); Tauc gap 13% low and 23% (31 cases, and 1 with no value). Over amorphous materials of all sorts, they were 1% high and 2% for 50 bond lengths, and 1% high and 13% for 53 coordination numbers. No formation energy or thermal conductivity was compared.", "properties": {"density": {"bar": "met", "least_change_taken_as_resolved": "12%"}, "Young's modulus": {"bar": "missed, with an error in a change of 21% (23% among films), against a bar of 11% and 64% for predicting no change", "least_change_taken_as_resolved": "26%"}, "refractive index": {"bar": "missed, with an error in a change of 4.1% among films, against a bar of 3.5% and 19% for predicting no change", "least_change_taken_as_resolved": "7%"}, "dielectric constant κ": {"bar": "missed, with an error in a change of 37% (45% among films), against a bar of 15% and 90% for predicting no change", "least_change_taken_as_resolved": "57%"}, "Tauc gap": {"bar": "missed, with an error in a change of 23%, against a bar of 9% and 39% for predicting no change", "least_change_taken_as_resolved": "26%"}, "mean bond length": {"bar": "missed, with an error in a change of 2.7% among films, against a bar of 2% and 22% for predicting no change", "least_change_taken_as_resolved": "4%"}, "mean coordination number": {"bar": "missed, with an error in a change of 13% (15% among films), against a bar of 10% and 69% for predicting no change", "least_change_taken_as_resolved": "17%"}}}, "density_g_per_cm3": {"mean": 2.056, "standard_error": 0.045, "cells": 6}, "youngs_modulus_gpa": {"mean": 41.872, "standard_error": 2.966, "cells": 6}, "refractive_index": {"mean": 1.471, "standard_error": 0.009, "cells": 4}, "static_dielectric_constant": {"mean": 3.721, "standard_error": 0.11, "cells": 4}, "tauc_gap_ev": {"mean": 8.1, "standard_error": 0.108, "cells": 4}, "mean_coordination": {"mean": 3.56, "standard_error": 0.008, "cells": 6}, "mean_bond_length_angstrom": {"mean": 1.524, "standard_error": 0.001, "cells": 6}, "formation_energy_ev_per_atom": {"mean": -2.789, "standard_error": 0.004, "cells": 6}, "reuss_lower_bound_on_youngs_modulus_gpa": 29.108, "neighbours": {"B": {"O": {"number": 3.0, "median_distance_angstrom": 1.366}}, "O": {"B": {"number": 0.742, "median_distance_angstrom": 1.366}, "Si": {"number": 1.258, "median_distance_angstrom": 1.617}}, "Si": {"O": {"number": 4.0, "median_distance_angstrom": 1.617}}}, "spectrum": {"note": "Near and below the gap it includes the defect states that so fast a quench leaves.", "photon_energy_ev": [7.1, 7.6, 8.1, 8.6, 9.1, 9.6, 10.1, 10.6, 11.1], "epsilon_2": [0.001, 0.005, 0.019, 0.112, 0.421, 0.915, 1.388, 1.558, 1.635]}, "notes_on_the_results": {"remarks": ["HSE06's highest filled and lowest empty levels at Γ, which may be a defect's, lie 6.40, 7.42, 7.26, 7.35 eV apart in the cells. It puts the six levels on each side of the gap 1.14 eV further apart, on average, than r²SCAN does.", "Tauc's line is fitted to the cells' mean r²SCAN spectrum of independent electrons, raised by that much, where α is 30,000 to 200,000 cm⁻¹. α first reaches 10,000 cm⁻¹ at 8.30 eV and 100,000 cm⁻¹ at 9.10 eV.", "The cells' own indices are 1.488, 1.479, 1.470, 1.445, and those cells' mean density is 2.108 g/cm³."]}, "run_times": ["melt and quench on the learned potential PET-MAD-S 1.6, 5 runs (100 to 103 atoms): 2,860 to 8,639 s each on 4 vCPUs (AMD EPYC, Intel Xeon).", "r²SCAN+rVV10 relaxation in VASP, 6 runs (100 to 103 atoms): 281 to 1,478 s each on 16 vCPUs (AMD EPYC, Intel Xeon).", "r²SCAN response to a field in VASP, 4 runs (100 to 103 atoms): 679 to 1,328 s each on 16 vCPUs (AMD EPYC, Intel Xeon).", "r²SCAN response to a field in VASP (again, by damped steps, as the Born charges had missed their sum rule), 4 runs (100 to 103 atoms): 1,005 to 2,899 s each on 16 vCPUs (AMD EPYC, Intel Xeon).", "r²SCAN+rVV10 force constants in VASP, 4 runs (100 to 103 atoms): 400 to 661 s each on 16 vCPUs (AMD EPYC, Intel Xeon).", "r²SCAN+rVV10 elastic constants in VASP, 6 runs (100 to 103 atoms): 625 to 2,068 s each on 16 vCPUs (AMD EPYC, Intel Xeon).", "HSE06 levels in VASP, 4 runs (100 to 103 atoms): 73 to 115 s each on 16 vCPUs (AMD EPYC, Intel Xeon).", "r²SCAN optical spectrum in VASP, 4 runs (100 to 103 atoms): 391 to 436 s each on 16 vCPUs (Intel Xeon).", "melt and quench on the learned potential PET-MAD-S 1.6 (with VASP's single points, to correct its pressure) (100 atoms): 4,108 s on 4 vCPUs (AMD EPYC)."]}